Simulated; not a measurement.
{"formula": "Tl2PaI2Cl4", "space_group": "C2/m", "property": "magnetic ground state among collinear orders", "method": {"name": "r²SCAN+rVV10", "program": "dft", "known_error": "On compounds of Ce, Yb and the actinides in our tests, it told rightly whether a magnet has a net moment or is an antiferromagnet in 29 of 41, and gave moments to 30 of 43 that have no magnetic order. Its competing phases and elements may have used any of our builds. Put on one zero, their energies agreed within 0.13 meV per atom in nine of ten, but about one magnetic run in fifty ended in another state."}, "notes": ["The moments are spins alone, and a site's is that within a sphere whose radius is about 0.4 of its atom's shortest bond.", "The values with spin–orbit coupling rest on a further run, with no atom moved and the spins started along c. All the others leave it out.", "Few compounds of Pa have been made, so a missing competing phase is likelier than usual.", "A partly filled 5f shell has several states in r²SCAN, and a calculation can end in one that is up to 0.1 eV per atom above the lowest, with another gap and another ranking of the magnetic orders.", "The moments on protactinium are the spins alone, without the orbital moment, which opposes the spin and is usually as large or larger. The real moments on protactinium, and their order, may be quite different, or they may vanish.", "r²SCAN puts the filled 5f levels of protactinium too high and the empty ones too low, so the real gap may be much wider than r²SCAN's, as it was by 1.5 to 2 eV in our tests of three dioxides.", "With spin–orbit coupling a gap in r²SCAN+rVV10 is usually too narrow, so it needn't be nearer the real one than the gap without."], "caution": "Some of these results are doubtful; see the notes after them.", "structure": {"cell": {"a": 12.71, "b": 7.202, "c": 7.141, "beta": 94.74}, "sites": [["Tl", "4i", 0.3204, 0, 0.7673], ["Pa", "2a", 0, 0, 0], ["I", "4i", 0.1463, 0, 0.36], ["Cl", "8j", 0.1172, 0.2563, 0.8573]], "relaxed_in": "r²SCAN+rVV10", "starting_structure": "a calculated one from the Alexandria database"}, "values": {"magnetic_order": "ferromagnetic", "kind_of_order_is_decided_in_this_method": false, "net_moment_μB_per_formula_unit": 1.0, "magnetisation_T": 0.036, "site_moments_μB": {"Pa": 0.92}, "with_spin_orbit": {"sizes_of_spin_moments_μB": {"Pa": 0.85}, "net_spin_moment_μB_per_formula_unit": 0.93}, "without_it_on_the_same_k_points": {"sizes_of_spin_moments_μB": {"Pa": 0.92}, "net_spin_moment_μB_per_formula_unit": 1.0}, "list_of_orders": [{"order": "parallel spins", "energy_meV_per_magnetic_atom": 0}, {"order": "spins opposed in none of the Pa–Pa pairs at 7.14 Å, all at 7.20 Å and half at 7.30 Å", "energy_meV_per_magnetic_atom": 0.0}, {"order": "spins opposed in all of the Pa–Pa pairs at 7.14 Å, none at 7.20 Å and all at 7.30 Å", "energy_meV_per_magnetic_atom": 0.1}, {"order": "spins opposed in all of the Pa–Pa pairs at 7.14 Å, all at 7.20 Å and half at 7.30 Å", "energy_meV_per_magnetic_atom": 0.1}]}, "ground_state": {"method": "r²SCAN+rVV10", "program": "dft", "energy_above_hull_meV_per_atom": 61}, "notes_on_the_results": {"notes": ["By their coarse meshes of k-points, the list's energies can be several meV off.", "The crystal's relaxation moved far from the starting structure.", "The magnetic order is undecided, since the lowest states are too close to rank with confidence. One of them has opposed spins and no net moment, and the values are for another. The spins lie 7.1 Å or more apart and hardly couple, so they would be paramagnetic at all but the lowest temperatures.", "This is the lowest state found from 11 collinear starts. The list's distances and energies, per Pa, are from rougher runs with fewer k-points, on the structure relaxed from parallel spins. With the full k-points, and relaxed only where that promised a gain, the best other state lies within 0.1 meV per Pa of it. The list leaves out further states, from +0.1 up."]}}